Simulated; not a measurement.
{"formula": "Ti8WBi2", "space_group": "C2/m", "property": "Bader charges", "method": {"name": "r²SCAN, with Bader's analysis of the density", "program": "our DFT code", "known_error": "In our tests on over 100 crystals, our DFT code's and VASP's mean charges of an element differed by 0.01 e in the median, and by about 0.3 e at most, in perchlorates, where our DFT code's match a calculation with all the electrons."}, "notes": ["A Bader charge is not an oxidation state: in a salt it's usually smaller, and in an alloy it also counts how the atoms share the space.", "Our own script averages the atoms' charges, and gives any maximum of the density on a bond between two like atoms of a non-metal or metalloid to those atoms.", "Electrons between the atoms, as in an electride, count as an atom's unless the density has a maximum there.", "The values leave out spin–orbit coupling.", "The remaining notes are on the crystal's structure and ground state.", "r²SCAN can give a metal moments that are too large, or that the real one lacks, and can choose the wrong order."], "caution": "The crystal's structure or ground state is in some doubt; see the notes after the results.", "values": {"mean_charges_e": {"Ti": 0.71, "W": -2.51, "Bi": -1.58}, "mean_basin_volumes_Å3": {"Ti": 14.2, "W": 28.9, "Bi": 31.8}}, "structure": {"cell": {"a": 14.632, "b": 4.707, "c": 6.384, "beta": 110.39}, "sites": [["Ti", "4i", 0.1033, 0, 0.412], ["Ti", "4i", 0.1479, 0, 0.8981], ["Ti", "4i", 0.338, 0, 0.8299], ["Ti", "4i", 0.4942, 0, 0.2465], ["W", "2a", 0, 0, 0], ["Bi", "4i", 0.3088, 0, 0.3279]], "relaxed_in": "r²SCAN", "starting_structure": "a calculated one from the Alexandria database"}, "ground_state": {"method": "r²SCAN", "program": "our DFT code", "energy_above_hull_meV_per_atom": 98, "magnetic_order": "antiferromagnetic"}, "notes_on_the_results": {"notes": ["The remaining notes are on the crystal's structure and ground state.", "Started from a learned potential's guess instead, DFT relaxes the crystal into another form, with space group Immm and 19.02 Å³ per atom, which is 4 meV per atom lower."]}, "run_times": {"this_property": ["Our DFT code, r²SCAN single point with Bader charges (11 atoms, 576 k-points, spin-polarised): 6.5 min on 16 vCPUs (Intel Xeon)."]}}